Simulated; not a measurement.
{"formula": "LiMgCl3", "space_group": "C2/m", "property": "orbital make-up of the electronic states", "method": {"name": "r²SCAN, with Löwdin's projections of the states", "program": "our DFT code", "known_error": "In our tests on 61 crystals, our DFT code and VASP agreed within 0.05 eV on a centre and 1 point on a share nine times in ten, but another choice of orbitals often changes a share by 10 to 60% of itself, and typically moves a centre by 0.1 eV, or by 0.3 for an early metal's d and 0.7 for a metal's p."}, "notes": ["Our DFT code projects the states on free atoms' orbitals, made orthogonal by Löwdin's method, and our own script averages over energy, so counts and shares are approximate.", "A shell's centre is the mean energy of the middle 80% of its filled states, over all its element's atoms, and its marks are the means around their 10% and 90% points. Its count includes its share of the bonds, so a formally empty shell has one too.", "Energies are from the valence-band top, and states are counted down to −17 eV. A shell may have gaps between its marks, so its centre is a mean and needn't be a level. Weight in a distant band can pull a mark far out, and the centre too.", "The shares of the highest filled and the lowest empty state are means over any states that are degenerate with them. Those within 0.3 eV can differ, since a flatter band nearby can outweigh that state.", "The remaining notes are on the crystal's structure and ground state.", "The gap of a halide in r²SCAN is typically 25 to 35% too narrow, by our tests."], "caution": "Some of these results are doubtful; see the notes after them.", "values": {"filled_shells": {"Cl 3p": {"electrons_per_atom": 5.8, "centre_eV": -1.36, "lower_mark_eV": -2.9, "upper_mark_eV": -0.3}}, "shares_within_0.3_eV_of_the_valence_band_top_percent": {"Cl 3p": 99, "the rest": 1}, "shares_within_0.3_eV_of_the_conduction_band_bottom_percent": {"Cl 3p": 5, "the rest": 95}, "shares_of_the_highest_filled_state_percent": {"Cl 3p": 100}, "shares_of_the_lowest_empty_state_percent": {"Cl 3p": 2, "the rest": 98}}, "structure": {"cell": {"a": 6.255, "b": 11.084, "c": 6.264, "beta": 108.98}, "sites": [["Li", "4g", 0, 0.1614, 0], ["Mg", "4h", 0, 0.3369, 0.5], ["Cl", "4i", 0.2644, 0, 0.2598], ["Cl", "8j", 0.2472, 0.3173, 0.2553]], "relaxed_in": "r²SCAN", "starting_structure": "a calculated one from the Alexandria database"}, "ground_state": {"method": "r²SCAN", "program": "our DFT code", "energy_above_hull_meV_per_atom": 21, "magnetic_order": "none"}, "notes_on_the_results": {"notes": ["The rest of the states lies in shells that aren't named, such as most elements' outer s, or in no orbital, as between the atoms. At the conduction-band bottom it is so large that the named shells are a poor description. Most metals' empty p shells aren't projected on, so their neighbours' counts and shares take in part of that weight.", "The remaining notes are on the crystal's structure and ground state.", "Learned potentials relaxed some other structures of this formula and put them higher, and DFT didn't calculate them, so one may still be lower."]}, "run_times": {"this_property": ["Our DFT code, r²SCAN single point with density of states (10 atoms, 5×5×5 k-mesh, 1,210-point k-mesh for the density of states): 12 s on 16 vCPUs (AMD EPYC)."]}}